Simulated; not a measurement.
{"material": "amorphous Zr₈₃Ba₁₇ oxide", "family": "optical oxide films and glasses", "design": {"base": "Zr", "second": "Ba", "second_percent": 17, "third": null, "third_percent": 0, "fourth": null, "fourth_percent": 0}, "nominal_atomic_percent": {"Ba": 6.01, "O": 64.66, "Zr": 29.33}, "method": "One cell of this glass, which learned potentials quenched from the melt and DFT then relaxed. One cell's values scatter about the glass's. Springs kept the hot anions from pairing. So fast a quench leaves more disorder than a real glass has, and the composition may really crystallise or unmix. VASP then calculated the cells in r²SCAN+rVV10 at one k-point, without spin. A cell counts as relaxed if no force is over 0.15 eV/Å. A learned potential proposes how the ions follow a strain or a field, and directions in which it slides are pinned. That can leave one cell's modulus a fifth too high. The moduli are Voigt's averages, an upper bound. Neighbours are counted within 1.32 times the cation's usual distance to its three nearest anions, and their means are over the cations. The mean bond length averages each kind of bond's median. The formation energy is from the elements' crystals and molecules, whose runs had their own cutoff and k-meshes, with no correction. The electrons' responses are plain r²SCAN's. The spectrum is of independent electrons on a finer mesh, with the empty bands raised by HSE06's shift. Tauc's line is fitted where α is 30,000 to 200,000 per cm, and no gap is given where it ends well below the cells' lowest transitions. The index is at 633 nm, from ε∞ in a finite field, with that spectrum's dispersion.", "check_against_measurements": {"summary": "Against measurements on dense films and bulk glasses of oxides and oxynitrides, this method's mean error, and its root-mean-square error in a change, were: density 1% low and 5% (45 cases); Young's modulus 18% low and 21% (29 cases); index 1% high and 3% (34 cases); dielectric constant κ 3% low and 37% (76 cases); Tauc gap 13% low and 23% (31 cases, and 1 with no value). Over amorphous materials of all sorts, they were 1% high and 2% for 50 bond lengths, and 1% high and 13% for 53 coordination numbers. No formation energy or thermal conductivity was compared.", "properties": {"density": {"bar": "met", "least_change_taken_as_resolved": "12%"}, "Young's modulus": {"bar": "missed, with an error in a change of 21% (23% among films), against a bar of 11% and 64% for predicting no change", "least_change_taken_as_resolved": "26%"}, "refractive index": {"bar": "missed, with an error in a change of 4.1% among films, against a bar of 3.5% and 19% for predicting no change", "least_change_taken_as_resolved": "7%"}, "dielectric constant κ": {"bar": "missed, with an error in a change of 37% (45% among films), against a bar of 15% and 90% for predicting no change", "least_change_taken_as_resolved": "57%"}, "Tauc gap": {"bar": "missed, with an error in a change of 23%, against a bar of 9% and 39% for predicting no change", "least_change_taken_as_resolved": "26%"}, "mean bond length": {"bar": "missed, with an error in a change of 2.7% among films, against a bar of 2% and 22% for predicting no change", "least_change_taken_as_resolved": "4%"}, "mean coordination number": {"bar": "missed, with an error in a change of 13% (15% among films), against a bar of 10% and 69% for predicting no change", "least_change_taken_as_resolved": "17%"}}}, "known_limit": "In the comparison with measurements, five of nine films with much La or Zr had a calculated κ of 1.6 to 1.8 times the measured one, though two of LaLuO₃ had a third too little. So a rise in κ that comes from adding either may not be real.", "atoms_in_the_cell": {"Ba": 6, "O": 64, "Zr": 29}, "density_g_per_cm3": 5.382, "youngs_modulus_gpa": 107.45, "mean_coordination": 6.571, "mean_bond_length_angstrom": 2.269, "formation_energy_ev_per_atom": -3.632, "static_dielectric_constant": 21.75, "refractive_index": 2.09, "tauc_gap_ev": 5.369, "bulk_modulus_gpa": 91.361, "shear_modulus_gpa": 41.201, "electronic_dielectric_constant": 4.228, "hse06_gap_between_levels_at_gamma_ev": 5.231, "failures": [], "structure_from_the_learned_potential": {"cubic_cell_side_angstrom": 11.17, "positions_angstrom": {"Ba": [[10.336, 9.196, 4.5], [6.504, 1.085, 5.106], [10.81, 4.173, 6.642], [2.053, 9.808, 9.82], [2.22, 2.643, 9.252], [6.189, 1.447, 9.233]], "O": [[5.72, 6.49, 4.549], [9.442, 3.977, 2.798], [10.824, 6.144, 4.748], [2.921, 10.548, 7.406], [0.054, 5.984, 2.228], [3.976, 4.855, 9.987], [5.876, 7.53, 10.682], [9.468, 8.506, 8.311], [10.956, 3.422, 10.222], [5.727, 3.817, 5.187], [3.297, 4.299, 3.999], [8.277, 5.149, 5.42], [3.919, 7.518, 8.796], [6.98, 4.858, 8.246], [1.849, 9.921, 4.751], [8.137, 2.513, 10.917], [8.5, 7.503, 2.885], [0.471, 9.394, 1.958], [8.848, 7.351, 10.585], [1.112, 7.177, 8.155], [3.829, 8.073, 6.325], [7.745, 7.897, 5.579], [4.258, 9.832, 0.971], [0.667, 3.62, 3.91], [6.414, 7.486, 7.801], [7.229, 5.296, 2.504], [11.091, 8.64, 10.596], [4.501, 2.366, 7.609], [7.333, 9.863, 9.314], [9.702, 5.419, 8.538], [2.085, 3.868, 1.382], [7.829, 9.305, 0.712], [2.292, 4.464, 7.209], [7.916, 1.864, 2.72], [9.062, 4.879, 0.452], [6.107, 7.79, 1.903], [10.661, 2.218, 1.401], [4.155, 2.133, 11.124], [0.369, 6.002, 10.871], [9.566, 11.109, 0.465], [2.794, 1.973, 5.371], [7.186, 10.205, 3.511], [6.328, 0.323, 0.723], [11.1, 10.636, 6.378], [9.804, 0.113, 3.01], [4.376, 1.514, 3.208], [9.8, 0.011, 9.07], [9.066, 2.516, 8.497], [2.578, 7.789, 0.287], [0.748, 0.67, 10.775], [2.342, 0.884, 1.77], [9.491, 2.089, 5.477], [4.537, 8.773, 3.543], [0.767, 1.101, 3.738], [4.714, 5.461, 7.146], [6.74, 5.1, 10.817], [0.672, 1.685, 7.357], [4.745, 10.36, 9.516], [2.124, 6.564, 5.368], [5.609, 3.452, 1.824], [4.327, 5.777, 1.826], [8.434, 10.8, 6.458], [5.966, 10.107, 6.708], [2.279, 7.324, 2.849]], "Zr": [[7.698, 3.515, 1.502], [4.551, 9.308, 7.75], [10.657, 6.991, 9.272], [2.377, 2.33, 3.386], [0.399, 0.205, 1.642], [10.089, 2.133, 3.593], [8.055, 11.09, 1.911], [3.918, 3.59, 6.274], [6.678, 5.962, 6.344], [4.368, 0.744, 1.418], [8.466, 4.271, 9.558], [2.916, 8.348, 4.605], [7.536, 6.759, 0.775], [5.968, 9.566, 10.93], [7.773, 9.099, 7.315], [2.808, 6.482, 7.355], [9.125, 5.758, 3.746], [10.078, 1.581, 10.378], [11.055, 4.286, 0.904], [5.491, 6.061, 9.248], [3.976, 4.122, 0.636], [4.031, 7.821, 1.687], [9.175, 9.494, 10.257], [0.796, 7.578, 1.062], [5.332, 4.796, 3.46], [6.667, 8.284, 3.788], [9.886, 0.854, 7.167], [1.385, 5.524, 3.79], [1.715, 0.322, 6.124]]}}, "structure_relaxed_by_dft": {"cubic_cell_side_angstrom": 11.15, "positions_angstrom": {"Ba": [[10.32, 9.16, 4.514], [6.499, 1.092, 5.099], [10.787, 4.176, 6.628], [2.049, 9.808, 9.811], [2.209, 2.628, 9.24], [6.194, 1.444, 9.201]], "O": [[5.695, 6.487, 4.553], [9.415, 3.974, 2.795], [10.829, 6.142, 4.739], [2.906, 10.548, 7.412], [0.032, 5.976, 2.229], [3.949, 4.861, 9.957], [5.843, 7.523, 10.678], [9.455, 8.489, 8.284], [10.924, 3.422, 10.198], [5.736, 3.849, 5.204], [3.3, 4.271, 3.99], [8.294, 5.143, 5.415], [3.915, 7.514, 8.788], [6.967, 4.827, 8.229], [1.847, 9.905, 4.741], [8.125, 2.507, 10.904], [8.495, 7.5, 2.864], [0.472, 9.38, 1.951], [8.827, 7.333, 10.544], [1.096, 7.181, 8.103], [3.788, 8.075, 6.33], [7.762, 7.877, 5.553], [4.253, 9.819, 0.973], [0.657, 3.604, 3.891], [6.42, 7.444, 7.784], [7.215, 5.299, 2.517], [11.063, 8.626, 10.575], [4.484, 2.348, 7.593], [7.307, 9.826, 9.288], [9.69, 5.4, 8.522], [2.073, 3.881, 1.382], [7.822, 9.272, 0.715], [2.285, 4.444, 7.211], [7.913, 1.86, 2.723], [9.033, 4.88, 0.456], [6.102, 7.781, 1.904], [10.639, 2.218, 1.4], [4.154, 2.136, 11.096], [0.373, 5.995, 10.849], [9.553, 11.082, 0.467], [2.785, 1.967, 5.37], [7.167, 10.193, 3.505], [6.331, 0.325, 0.71], [11.071, 10.604, 6.377], [9.793, 0.103, 3.014], [4.379, 1.498, 3.218], [9.757, 0.011, 9.056], [9.039, 2.509, 8.474], [2.578, 7.781, 0.272], [0.747, 0.677, 10.753], [2.348, 0.9, 1.76], [9.465, 2.094, 5.469], [4.535, 8.762, 3.539], [0.768, 1.087, 3.735], [4.704, 5.445, 7.149], [6.706, 5.085, 10.808], [0.656, 1.687, 7.349], [4.73, 10.364, 9.508], [2.166, 6.512, 5.346], [5.604, 3.44, 1.827], [4.316, 5.762, 1.829], [8.406, 10.786, 6.449], [5.948, 10.069, 6.672], [2.268, 7.31, 2.829]], "Zr": [[7.681, 3.516, 1.504], [4.531, 9.306, 7.747], [10.635, 6.982, 9.237], [2.382, 2.314, 3.387], [0.4, 0.21, 1.652], [10.067, 2.136, 3.587], [8.047, 11.069, 1.914], [3.906, 3.586, 6.265], [6.674, 5.913, 6.329], [4.368, 0.741, 1.414], [8.452, 4.254, 9.548], [2.911, 8.329, 4.589], [7.531, 6.76, 0.778], [5.969, 9.556, 10.912], [7.754, 9.07, 7.287], [2.805, 6.468, 7.353], [9.128, 5.764, 3.729], [10.056, 1.576, 10.361], [11.037, 4.282, 0.904], [5.483, 6.05, 9.23], [3.974, 4.12, 0.619], [4.032, 7.805, 1.668], [9.162, 9.474, 10.236], [0.796, 7.563, 1.059], [5.326, 4.792, 3.451], [6.649, 8.272, 3.792], [9.86, 0.859, 7.156], [1.403, 5.503, 3.771], [1.705, 0.317, 6.111]]}}, "run_times": ["melt and quench on the learned potential PET-MAD-S 1.6 (with VASP's single points, to correct its pressure), 6 runs (99 atoms): 5,586 to 9,269 s each on 4 vCPUs (AMD EPYC).", "r²SCAN+rVV10 relaxation in VASP, 6 runs (99 atoms): 263 to 532 s each on 16 vCPUs (AMD EPYC, Intel Xeon).", "r²SCAN response to a field in VASP, 4 runs (99 atoms): 1,994 to 2,758 s each on 16 vCPUs (AMD EPYC).", "r²SCAN+rVV10 force constants in VASP, 4 runs (99 atoms): 642 to 889 s each on 16 vCPUs (AMD EPYC, Intel Xeon).", "r²SCAN+rVV10 elastic constants in VASP, 6 runs (99 atoms): 854 to 1,767 s each on 16 vCPUs (AMD EPYC, Intel Xeon).", "HSE06 levels in VASP, 4 runs (99 atoms): 313 to 685 s each on 16 vCPUs (AMD EPYC).", "r²SCAN optical spectrum in VASP, 4 runs (99 atoms): 670 to 1,526 s each on 16 vCPUs (AMD EPYC, Intel Xeon)."]}